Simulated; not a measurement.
{"formula": "Bi2S2ICl", "space_group": "Pmm2", "property": "orbital make-up of the electronic states", "method": {"name": "r²SCAN+rVV10, with Löwdin's projections of the states", "program": "our DFT code", "known_error": "In our tests on 61 crystals, our DFT code and VASP agreed within 0.05 eV on a centre and 1 point on a share nine times in ten, but another choice of orbitals often changes a share by 10 to 60% of itself, and typically moves a centre by 0.1 eV, or by 0.3 for an early metal's d and 0.7 for a metal's p."}, "notes": ["Our DFT code projects the states on free atoms' orbitals, made orthogonal by Löwdin's method, and our own script averages over energy, so counts and shares are approximate.", "A shell's centre is the mean energy of the middle 80% of its filled states, over all its element's atoms, and its marks are the means around their 10% and 90% points. Its count includes its share of the bonds, so a formally empty shell has one too.", "Energies are from the valence-band top, and states are counted down to −17 eV. A shell may have gaps between its marks, so its centre is a mean and needn't be a level. Weight in a distant band can pull a mark far out, and the centre too.", "The shares of the highest filled and the lowest empty state are means over any states that are degenerate with them. Those within 0.3 eV can differ, since a flatter band nearby can outweigh that state.", "The rest of the states lies in shells that aren't named, such as most elements' outer s, or in no orbital, as between the atoms.", "These states are calculated without spin–orbit coupling, which would split Bi 6p and I 5p, and could mix or swap the make-up of the band edges.", "The remaining notes are on the crystal's structure and ground state.", "Without spin–orbit coupling, the gap in r²SCAN+rVV10 of a compound of Pb, Bi or Po can be far wider than the real one, as it is in PbTe and Bi₂Te₃.", "With spin–orbit coupling a gap in r²SCAN+rVV10 is usually too narrow, so it needn't be nearer the real one than the gap without."], "caution": "The crystal's structure or ground state is in some doubt; see the notes after the results.", "values": {"filled_shells": {"Bi 6s": {"electrons_per_atom": 2.0, "centre_eV": -9.94, "lower_mark_eV": -13.4, "upper_mark_eV": -2.9}, "Bi 6p": {"electrons_per_atom": 2.1, "centre_eV": null, "lower_mark_eV": null, "upper_mark_eV": -2.0}, "S 3p": {"electrons_per_atom": 4.7, "centre_eV": -2.22, "lower_mark_eV": -5.1, "upper_mark_eV": -0.6}, "I 5p": {"electrons_per_atom": 5.2, "centre_eV": -1.48, "lower_mark_eV": -3.5, "upper_mark_eV": -0.6}, "Cl 3p": {"electrons_per_atom": 5.5, "centre_eV": -2.57, "lower_mark_eV": -4.1, "upper_mark_eV": -1.1}}, "shares_within_0.3_eV_of_the_valence_band_top_percent": {"S 3p": 46, "I 5p": 34, "Bi 6s": 13, "Cl 3p": 3, "Bi 6p": 2, "the rest": 2}, "shares_within_0.3_eV_of_the_conduction_band_bottom_percent": {"Bi 6p": 73, "S 3p": 4, "I 5p": 3, "Cl 3p": 2, "the rest": 18}, "shares_of_the_highest_filled_state_percent": {"S 3p": 41, "I 5p": 41, "Bi 6s": 15, "Bi 6p": 1, "the rest": 1}, "shares_of_the_lowest_empty_state_percent": {"Bi 6p": 78, "I 5p": 2, "the rest": 19}}, "structure": {"cell": {"a": 4.15, "b": 5.547, "c": 8.172}, "sites": [["Bi", "1a", 0, 0, 0], ["Bi", "1d", 0.5, 0.5, 0.2837], ["S", "1b", 0, 0.5, 0.0519], ["S", "1c", 0.5, 0, 0.231], ["I", "1b", 0, 0.5, 0.5613], ["Cl", "1c", 0.5, 0, 0.774]], "relaxed_in": "r²SCAN+rVV10", "starting_structure": "a calculated one, made by putting other elements into a structure from the Materials Project or the Crystallography Open Database and relaxing it with the learned potential PET-OMat"}, "ground_state": {"method": "r²SCAN+rVV10", "program": "our DFT code", "energy_above_hull_meV_per_atom": 57, "magnetic_order": "none"}, "notes_on_the_results": {"notes": ["Part of Bi 6p lies far down, among the s bands, which pull its lower mark down to −12.4 eV, and can pull its centre too, which comes out at −4.36 eV, so neither is given as a value.", "The remaining notes are on the crystal's structure and ground state.", "The crystal's relaxation moved far from the starting structure."]}, "run_times": {"this_property": ["Our DFT code, r²SCAN+rVV10 single point with density of states (6 atoms, 90 k-points, 980-point k-mesh for the density of states): 13 s on 16 vCPUs (AMD EPYC)."]}}